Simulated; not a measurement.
{"formula": "Ti8NiSn2", "space_group": "Cm", "property": "magnetic ground state among collinear orders", "method": {"name": "r²SCAN", "program": "dft", "known_error": "On metals with no moment on V to Ni or in an f shell in our tests, it told rightly whether a magnet has a net moment or is an antiferromagnet in 4 of 7, gave moments to 7 of 18 that have no magnetic order, and made weak magnets' moments several times too large. Its competing phases and elements may have used any of our builds. Put on one zero, their energies agreed within 0.13 meV per atom in nine of ten, but about one magnetic run in fifty ended in another state."}, "notes": ["The moments are spins alone, and a site's is that within a sphere whose radius is about 0.4 of its atom's shortest bond.", "A label such as Ti8 counts that element's sites, in the structure's order.", "The values with spin–orbit coupling rest on a further run, with no atom moved and the spins started along c. All the others leave it out.", "r²SCAN can give a metal moments that are too large, or that the real one lacks, and can choose the wrong order."], "caution": "Some of these results are doubtful; see the notes after them.", "values": {"magnetic_order": "ferrimagnetic", "kind_of_order_is_decided_in_this_method": false, "net_moment_μB_per_formula_unit": 0.37, "magnetisation_T": 0.023, "site_moments_μB": {"Ti8": -0.66, "Ti7": 0.25, "Ti2": -0.52, "Ti6": -0.59, "Ti3": 1.0, "Ti5": 0.76, "Ti4": 0.08, "Ni": -0.04}, "spin_polarisation_at_fermi_level_percent": -35, "with_spin_orbit": {"sizes_of_spin_moments_μB": {"Ti": {"from": 0.01, "to": 1.01}}, "net_spin_moment_μB_per_formula_unit": 0.38}, "without_it_on_the_same_k_points": {"sizes_of_spin_moments_μB": {"Ti": {"from": 0.01, "to": 1.01}}, "net_spin_moment_μB_per_formula_unit": 0.38}, "list_of_orders": [{"order": "spins opposed in half of the Ni–Ti pairs at 2.37 Å, none of the Ti–Ti pairs at 2.73 Å, all at 2.80 Å, none at 2.82 Å, none at 2.86 Å and 3/4 at 2.90 Å (0.3 μB on Ni)", "energy_meV_per_magnetic_atom": -3.2}, {"order": "spins opposed in none of the Ti–Ti pairs at 2.73 Å, all at 2.80 Å, none at 2.82 Å, none at 2.86 Å and 4/5 at 2.90 Å", "energy_meV_per_magnetic_atom": -1.0}, {"order": "spins opposed in all of the Ni–Ti pairs at 2.37 Å, all of the Ti–Ti pairs at 2.80 Å, none at 2.82 Å, none at 2.86 Å and 2/3 at 2.90 Å (0.2 μB on Ni)", "energy_meV_per_magnetic_atom": -0.2}, {"order": "spins opposed in all of the Ni–Ti pairs at 2.37 Å, none of the Ti–Ti pairs at 2.73 Å, all at 2.80 Å, none at 2.82 Å, none at 2.86 Å and 4/5 at 2.90 Å (0.2 μB on Ni)", "energy_meV_per_magnetic_atom": 0}]}, "structure": {"cell": {"a": 15.105, "b": 4.66, "c": 5.401, "beta": 91.28}, "sites": [["Ti", "2a", 0, 0, 0], ["Ti", "2a", 0.0671, 0, 0.5504], ["Ti", "2a", 0.1838, 0, 0.0928], ["Ti", "2a", 0.373, 0, 0.1449], ["Ti", "2a", 0.457, 0, 0.6931], ["Ti", "2a", 0.6463, 0, 0.7693], ["Ti", "2a", 0.7594, 0, 0.3103], ["Ti", "2a", 0.8352, 0, 0.8444], ["Ni", "2a", 0.9127, 0, 0.3703], ["Sn", "2a", 0.2611, 0, 0.6163], ["Sn", "2a", 0.5678, 0, 0.2425]], "relaxed_in": "r²SCAN", "starting_structure": "a calculated one from the Alexandria database"}, "ground_state": {"method": "r²SCAN", "program": "dft", "energy_above_hull_meV_per_atom": 67}, "notes_on_the_results": {"notes": ["By their coarse meshes of k-points, the list's energies can be several meV off.", "The polarisation is averaged over about 0.1 eV, and is negative since it favours the minority spin.", "The crystal's relaxation began in space group C2/m with 11 atoms in the primitive cell, and didn't keep that symmetry.", "The magnetic order is undecided, since the lowest states are too close to rank with confidence. One of them has opposed spins and no net moment, and the values are for another. Spins are parallel out to 2.86 Å, and opposed in all of the Ti5–Ti6 pairs at 2.88 Å and in all of the Ti3–Ti6 pairs at 2.96 Å. That leaves out the Ti atoms with smaller moments.", "This is the lowest state found from 52 collinear starts. The list's distances and energies, per magnetic atom, are from rougher runs with fewer k-points, on the structure relaxed from parallel spins. The order that ends lowest has all of Ti–Ti at 2.73 Å, none at 2.80 Å, all at 2.86 Å and 1/3 at 2.90 Å opposed. With the two compared states relaxed and with the full k-points, this state lies 11.6 meV per magnetic atom below the state that parallel spins led to. The order that is lowest in the list ends 6.0 meV per magnetic atom above this one. Some spins of a parallel start turned over by themselves, so there is no relaxed parallel state to compare with. The list leaves out further states, from −0.2 up. The atoms that count as magnetic here are 5/8 of the Ti."]}}